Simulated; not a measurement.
{"formula": "Cu2CdGeTe3Se", "space_group": "Cm", "property": "piezoelectric response", "method": {"name": "r²SCAN+rVV10, from the Berry phases and stresses of strained cells, the Born charges and the vibrations at Γ, at 0 K, with the response to a field in r²SCAN", "program": "dft", "known_error": "In our tests of r²SCAN on three crystals like wurtzite, d₃₃ was 2 to 20% from the measured one, and a soft crystal's coefficients, or those whose electrons' and atoms' parts largely cancel, can be much further off."}, "notes": ["The coefficients are the independent ones of one domain, in Voigt's notation, with x along a and y in the plane of a and b. e is for a held strain, and d for a free crystal.", "The values leave out spin–orbit coupling.", "The remaining notes are on the crystal's structure and ground state.", "r²SCAN+rVV10 puts Cu's and Ag's filled d levels too high, so such a compound's gap is typically 0.6 to 1.1 eV too narrow, and can close.", "With spin–orbit coupling a gap in r²SCAN+rVV10 is usually too narrow, so it needn't be nearer the real one than the gap without."], "caution": "Some of these results are doubtful; see the notes after them.", "values": {"largest_longitudinal_e_C_per_m2": null, "largest_longitudinal_d_pC_per_N": null, "largest_shear_d_pC_per_N": null, "size_of_hydrostatic_d_pC_per_N": null, "largest_longitudinal_g_mV_m_per_N": null, "largest_thickness_coupling_k2_percent": null, "largest_shear_thickness_coupling_k2_percent": null, "largest_clamped_film_e31f_C_per_m2": null, "largest_harvesting_figure_GPa": null, "e_C_per_m2": null, "d_pC_per_N": null}, "structure": {"cell": {"a": 8.552, "b": 8.569, "c": 7.204, "beta": 125.82}, "sites": [["Cu", "4b", 0, 0.2371, 0], ["Cd", "2a", 0.4844, 0, 0.4763], ["Ge", "2a", 0.0068, 0, 0.4819], ["Te", "2a", 0.628, 0, 0.2081], ["Te", "4b", 0.1345, 0.2369, 0.7635], ["Se", "2a", 0.0988, 0, 0.2198]], "relaxed_in": "r²SCAN+rVV10", "starting_structure": "a calculated one from the Open Quantum Materials Database"}, "ground_state": {"method": "r²SCAN+rVV10", "program": "dft", "energy_above_hull_meV_per_atom": 25, "magnetic_order": "none"}, "notes_on_the_results": {"notes": ["The numbers that follow are only as calculated, and are too unsure to count as results. In r²SCAN+rVV10 the least direct gap is only 0.17 eV, under our limit of 0.3 eV, below which the response to a field may not be converged.", "Piezoelectric stress coefficients, with x along a and y in the plane of a and b: e₁₁ = −0.04, e₁₂ = −0.04, e₁₃ = −0.04, e₁₅ = 0.00, e₂₄ = 0.01, e₂₆ = 0.06, e₃₁ = 0.03, e₃₂ = −0.03, e₃₃ = 0.00 and e₃₅ = 0.00 C/m².", "Elastic constants, with the atoms free and no field: C₁₁ = 94.2, C₁₂ = 30.5, C₁₃ = 48.1, C₂₂ = 96.2, C₂₃ = 47.5, C₃₃ = 73.0, C₄₄ = 31.4, C₅₅ = 31.1, C₆₆ = 14.5, C₁₅ = −0.8, C₂₅ = 0.7, C₃₅ = −0.3 and C₄₆ = −0.3 GPa.", "The longitudinal e is largest in size along (x, y, z) = (−0.90, 0.00, 0.44), at +0.05 C/m². Of that, +0.68 comes from the electrons with the atoms held, and −0.63 from the atoms' shifts.", "A plate's most nearly longitudinal thickness vibration has a coupling k² of under 0.1%, however the plate is cut. A shear thickness vibration's k² is up to 0.2%, with the normal along b. Its motion is along (x, y, z) = (1.00, 0.00, 0.02), with an e of 0.06 C/m² in size and a stiffness at zero field of 14.5 GPa. The static permittivity along that normal is 16.4.", "In a film that its substrate holds in the plane, the transverse coefficient e₃₁,f, which is the charge on its faces for a stretch in the plane, is up to 0.09 C/m² in size, with the film's normal along (x, y, z) = (−0.45, 0.89, 0.09). With that normal, e₃₁,f is +0.09 C/m² for a stretch along (x, y, z) = (0.89, 0.45, −0.03), against +0.04 for one across that. Of the +0.09, +0.09 comes from the electrons with the atoms held, and 0.00 from the atoms' shifts. The harvesting figure e₃₁,f²/ε is up to 0.1 GPa, with the normal along (x, y, z) = (−0.45, 0.89, 0.08), where the film's relative permittivity is 16.4.", "In size, the largest longitudinal d is 1.5 pC/N, along (x, y, z) = (0.57, 0.82, 0.00). The largest voltage coefficient g of a plate with electrodes on its faces, which is d over the free crystal's permittivity, both along its normal, is 10.4 mV m/N, along (x, y, z) = (0.57, 0.82, 0.00). The largest shear coefficient of any cut is 4.2 pC/N in size, with the field along b, and the shear in a plane that contains the field. The hydrostatic coefficient, which is the polarisation that an equal pressure on all sides gives, is 0.6 pC/N in size.", "No total e here reaches 0.1 C/m², and two programs' values can differ by 0.02 C/m², so e and the figures that follow from it are rough."]}, "run_times": {"this_property": ["r²SCAN+rVV10 finite-difference Γ-point phonons with their ground state (8 atoms, 180 k-points): 4.0 min on 16 vCPUs (AMD EPYC).", "r²SCAN DFPT permittivity and Born charges with their ground state (8 atoms, 180 k-points, 1,100-point k-mesh for the density and further k-points of its own for the field's response): 5.0 min on 16 vCPUs (AMD EPYC).", "r²SCAN+rVV10 single point with Berry-phase polarisation, 9 runs (8 atoms, 448 k-points): 77 s to 2.2 min each on 16 vCPUs (AMD EPYC), summing to 15 min.", "Together these used 6.5 vCPU-hours."]}}